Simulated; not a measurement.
{"formula": "Sr2GeN2", "space_group": "Cmce", "property": "Seebeck coefficient against doping and temperature", "of": {"carriers": "holes"}, "method": {"name": "Boltzmann equation at a constant relaxation time, on HSE06's bands with spin–orbit coupling, as our own script fitted them to its levels and r²SCAN's", "program": "The DFT code and BoltzTraP2 26.3.1", "known_error": "In our tests on five undoped semimetals at 300 K, it had the wrong sign in two, and missed the measured coefficients by 8 to 79 μV/K, while it gave another, Fe₂VAl, a false gap of about 1 eV. In later tests with the DFT code on ScAs and WSi₂, whose bands overlap by over 1 eV, it had the right signs, and missed their small coefficients by up to 7 μV/K. In our tests on 16 doped crystals with gaps under 1 eV in r²SCAN, it missed 66 measured coefficients by 20 μV/K in the median, and nine in ten by under 70."}, "notes": ["BoltzTraP2 interpolated the bands from 400 k-points that symmetry leaves distinct, and misses further points near the edges by about 2 meV.", "Each mass is that of one parabolic band with as many holes and the same conductivity or Seebeck coefficient. Those are of the holes alone, and count the undoped crystal's own among them.", "The values without an axis are for grains of all orientations side by side.", "While one sign of carrier conducts, the coefficient depends on how the relaxation time changes with energy, and not on its length. The second set of values has scattering in proportion to the density of states, which in doped crystals missed measurements by more, nearly always falling short, and sometimes had the wrong sign.", "Doping only moves the Fermi level in the static crystal's bands, which is crude at 10²¹ per cm³. Phonon drag and polarons are left out, and whether the crystal can be so doped or so heated isn't calculated.", "The remaining notes are on the crystal's structure and ground state.", "A real form can lie above another if it is made at high pressure or temperature. DFT can also misrank two forms, as r²SCAN puts rutile above anatase, and hcp Co above bcc."], "caution": "Some of these results are doubtful; see the notes after them.", "values": {"net_doping_per_cm3": [1e+18, 1e+19, 1e+20, 1e+21], "seebeck_coefficient_microvolt_per_K": {"300 K": [-7, 19, 60, 22], "600 K": [-12, -1, 70, 40], "900 K": [-14, -7, 51, 55]}, "seebeck_coefficient_with_scattering_by_density_of_states_microvolt_per_K": {"300 K": [56, 76, 46, 4], "600 K": [38, 43, 56, -3], "900 K": [23, 26, 41, -2]}, "seebeck_coefficient_by_axis_microvolt_per_K": {"a": {"300 K": [-16, 12, 60, 23], "600 K": [-21, -10, 68, 44], "900 K": [-23, -16, 47, 62]}, "b": {"300 K": [56, 75, 67, -12], "600 K": [70, 76, 88, -4], "900 K": [74, 76, 85, 7]}, "c": {"300 K": [2, 24, 55, 22], "600 K": [-5, 5, 68, 30], "900 K": [-2, 3, 52, 36]}}, "conductivity_over_relaxation_time_1e18_per_ohm_m_s": {"300 K": [3.6, 3.7, 8.5, 45], "600 K": [7.4, 7.4, 9.6, 44], "900 K": [11, 11, 12, 42]}, "conductivity_over_relaxation_time_by_axis_1e18_per_ohm_m_s": {"a": {"300 K": [7.6, 7.8, 18, 100], "600 K": [16, 16, 21, 100], "900 K": [25, 25, 27, 99]}, "b": {"300 K": [0.71, 0.77, 2.2, 5.4], "600 K": [1.4, 1.5, 2.3, 5.6], "900 K": [1.9, 2.0, 2.5, 5.5]}, "c": {"300 K": [2.4, 2.5, 5.3, 24], "600 K": [4.6, 4.6, 5.9, 23], "900 K": [6.6, 6.6, 7.3, 22]}}, "undoped_seebeck_coefficient_microvolt_per_K": {"300 K": -11, "600 K": -13, "900 K": -14}, "undoped_seebeck_coefficient_with_scattering_by_density_of_states_microvolt_per_K": {"300 K": 53, "600 K": 37, "900 K": 23}, "undoped_seebeck_coefficient_by_axis_microvolt_per_K": {"a": {"300 K": -20, "600 K": -22, "900 K": -24}, "b": {"300 K": 54, "600 K": 69, "900 K": 73}, "c": {"300 K": -1, "600 K": -6, "900 K": -3}}, "undoped_conductivity_over_relaxation_time_1e18_per_ohm_m_s": {"300 K": 3.6, "600 K": 7.4, "900 K": 11}, "undoped_conductivity_over_relaxation_time_by_axis_1e18_per_ohm_m_s": {"a": {"300 K": 7.7, "600 K": 16, "900 K": 25}, "b": {"300 K": 0.71, "600 K": 1.4, "900 K": 1.9}, "c": {"300 K": 2.4, "600 K": 4.6, "900 K": 6.6}}, "undoped_carriers_of_each_sign_per_cm3": {"300 K": 2e+19, "600 K": 4.8e+19, "900 K": 8e+19}, "fermi_level_below_the_valence_band_top_eV": {"300 K": [0.0, 0.01, 0.09, 0.46], "600 K": [0.01, 0.02, 0.09, 0.45], "900 K": [0.02, 0.02, 0.08, 0.44]}, "conductivity_mass_in_electron_masses": {"300 K": [0.31, 0.31, 0.34, 0.63], "600 K": [0.34, 0.35, 0.37, 0.64], "900 K": [0.39, 0.39, 0.41, 0.67]}, "seebeck_mass_in_electron_masses": {"300 K": [0.7, 0.69, 0.47, 0.72], "600 K": [0.54, 0.53, 0.5, 0.67], "900 K": [0.52, 0.52, 0.52, 0.63]}, "highest_power_factor_over_relaxation_time_1e10_W_per_m_K2_s": {"300 K": 3.4, "600 K": 8.1, "900 K": 15}, "doping_at_that_power_factor_per_cm3": {"300 K": 7e+19, "600 K": 3e+20, "900 K": 5e+20}, "seebeck_coefficient_at_that_power_factor_microvolt_per_K": {"300 K": 72, "600 K": 67, "900 K": 72}, "gap_of_these_bands_eV": 0.01}, "structure": {"cell": {"a": 5.425, "b": 11.365, "c": 12.2}, "sites": [["Sr", "8f", 0, 0.0481, 0.1422], ["Sr", "8f", 0, 0.144, 0.5588], ["Ge", "8f", 0, 0.2398, 0.3203], ["N", "8f", 0, 0.0794, 0.3586], ["N", "8f", 0, 0.1604, 0.9401]], "relaxed_in": "r²SCAN", "starting_structure": "a calculated one from the Materials Project"}, "ground_state": {"method": "r²SCAN", "program": "dft", "energy_above_hull_meV_per_atom": 7, "magnetic_order": "none"}, "notes_on_the_results": {"notes": ["The bands are r²SCAN's, corrected by a fit to HSE06's own levels at 60 k-points. Near the edges the fit misses a point that is left out of it by about 11 meV, on average.", "The bands have a gap of 0.01 eV, against an overlap of 0.07 eV in r²SCAN with spin–orbit coupling. A narrow gap or an overlap can change much with the method, and these results with it. HSE06 was made self-consistent on a thin k-mesh, which can widen a narrow gap by about 0.05 eV.", "Within 0.3 eV of their top, the valence bands have maxima at a point near k = (0, 1, 0.19) (2 valleys). Here k is in the reciprocal axes of the conventional cell. Valleys with a barrier of under 15 meV between them count as one.", "If the real crystal has a gap, even HSE06 may leave it too narrow or closed, since the structure was relaxed without one, which can move the bonds that set it.", "The undoped crystal's own electrons and holes change the coefficient by 10 μV/K or more up to 10¹⁹ per cm³ at 300 K, up to 10²⁰ at 600 K and up to 10²⁰ at 900 K, and the second set's often at heavier doping and lower temperature too. Those values, of which some even have their sign reversed, hang on the gap, and on giving electrons and holes the same relaxation time.", "The undoped values hang on the gap, and the coefficient above all on the assumption that electrons and holes have the same relaxation time. At 300, 600 and 900 K the two sets disagree even in its sign, so the bands alone don't settle it.", "The highest power factor is sought among the dopings of 10¹⁷ to 10²¹ per cm³ that give the coefficient the carriers' own sign, and leave the Fermi level within 0.5 eV of the gap. At 300, 600 and 900 K its coefficient is under 100 μV/K in size, so the carriers' own conduction of heat would leave a poor thermoelectric.", "The remaining notes are on the crystal's structure and ground state.", "The crystal lies 7 meV per atom above another structure of this formula, a measured one (COD 1005028) in space group P4_2/mbc.", "The ground state's bands, in r²SCAN, touch or overlap only slightly, and that functional can close a real gap."]}, "run_times": {"this_property": ["r²SCAN+SOC single point with band energies, 11 runs (20 atoms, 180 k-points): from 35 s (bands at 2 k-points) to 1.7 min (bands at 79 k-points) on 16 vCPUs (AMD EPYC), summing to 14 min.", "Gaussian-process model of a hybrid's correction to the bands, 5 runs: 2 s each on 4 vCPUs (AMD EPYC), summing to 10 s.", "HSE06+SOC single point with band energies, 5 runs (20 atoms, 12 k-points, light settings): from 72 s (bands at 9 k-points) to 1.8 min (bands at 12 k-points) on 32 vCPUs (AMD EPYC), summing to 7.5 min.", "BoltzTraP2, band interpolation and Boltzmann transport (20 atoms, 4 bands, 400 irreducible k-points): 16 s on 4 vCPUs (AMD EPYC).", "BoltzTraP2, band interpolation and search for valleys (20 atoms, 4 bands, 400 irreducible k-points): 15 s on 4 vCPUs (AMD EPYC).", "Together these used 7.7 vCPU-hours."]}}